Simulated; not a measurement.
{"material": "amorphous SiO₂/largely crystalline HfO₂ with an oxide layer of 50% Ca and 50% Pr", "family": "dipole layers between amorphous silica and largely crystalline hafnia", "design": {"dopant": "Pr", "codopant": "Ca", "share": 50}, "added_cations_1e14_per_cm2": {"Ca": 3.63, "Pr": 3.63}, "method": "Learned potentials made this structure. NEP89 quenched the two films, and PET-MAD relaxed them, and then, with every mass set to 25 u, melted the middle of the stack at 5000 K, held it at 3200 K for 4.5 ps, cooled it to 1400 K in 9 ps and then to 100 K, and relaxed it. r²SCAN in our DFT code at 500 eV (PAW, Γ point, dipole correction) then relaxed it for up to 12 steps, towards 0.12 eV/Å. Atoms tagged 0 stayed where the potentials put them, and those tagged 2 moved as one body. The undoped stacks' and crystalline oxides' values were calculated beforehand in our DFT code, with the same PAW files. A threshold shift is the vacuum step of a blank, which is the same stack with a layer of HfO₂, less this stack's. The learned potential is poor for open 4f shells, so it melted La in place of Pr, and only the DFT relaxation tells the two apart. There Pr is trivalent, with its 4f electrons held in the core, so their levels are left out of the gap.", "check_against_measurements": "This method missed its check: for six elements, differences between mean shifts were 0.32 V off, where 0.25 was allowed and predicting no change gives 0.44. That supports a large change's direction, and not its size. The other quantities are unchecked. No measured shift was compared for Ca. No measured shift was compared for Pr.", "limits": "There is no silicon channel, gate metal or fixed charge, and the layer was put at the interface by hand. The potentials have no explicit long-range electrostatics. PET-MAD's energies favour large dipoles more than r²SCAN's do, so it probably exaggerates differences between layers. The slab's free faces can set its gap. The melt's height is fixed by an assumed volume for each oxide, which the added thickness mostly repeats.", "note": "This is one small glass. Its step scatters from glass to glass by 0.6 to 1.2 V, depending on the layer, so only the mean of many is a prediction. A state's shares are as our DFT code divides it among the atoms, and another division would give other shares.", "caution": "Some of these results are doubtful; see the notes after them.", "zero_of_the_shifts": "The blank only adds HfO₂ to HfO₂, which should shift nothing, yet its vacuum step lies 0.26 ± 0.05 V from that of the stack with no layer, for an unknown cause. So the zero of these shifts is unsure by about that much, and those from the blank were mostly more negative than the measured ones.", "threshold_shift_of_all_cells_V": {"mean": -0.807, "standard_error": 0.086, "cells": 125, "mean_from_the_stack_with_no_layer": -0.549}, "r2SCAN": {"vacuum_step_hafnia_less_silica_eV": -1.133, "slab_gap_eV": 3.823, "highest_filled_state_shares": {"O": 0.94, "Si": 0.04, "Hf": 0.0, "Pr": 0.0, "Ca": 0.02}, "lowest_empty_state_shares": {"O": 0.51, "Si": 0.02, "Hf": 0.02, "Pr": 0.35, "Ca": 0.1}, "threshold_shift_V": 0.126, "largest_force_left_eV_per_angstrom": 0.112, "dopants": {"Ca": {"effective_coordination_number": 4.32, "oxygen_bond_angstrom": 2.296, "share_of_its_oxygens_on_Si": 0.8, "share_of_its_oxygens_on_Hf": 0.2}, "Pr": {"effective_coordination_number": 4.85, "oxygen_bond_angstrom": 2.36, "share_of_its_oxygens_on_Si": 0.39, "share_of_its_oxygens_on_Hf": 0.72}}, "Si_O_Si_bridges": 42, "oxygens_on_one_Si": 12, "O_O_bonds": 0}, "structure_from_the_learned_potentials": {"cell_angstrom": [10.5, 10.5, 29.0], "elements": "O Si O Si O O O O O O Si O Si O O O O Si O Si O O O Si O O Si O O O O Si Si Si O O Si O Si O O O O O O O Si Si Si O Si O Si Si O Si O O O O Si O Si Si O O O O O O Si O O Hf O O Hf Hf Hf Hf O Hf O O Hf O Hf Hf Hf Hf O Hf O O O Hf O O Hf Hf O O O O O O O O O O O Hf Hf O O O O O Hf O Hf Hf O Hf Hf O O O Hf O O O O O O O Hf O O O O O O O Pr O O O Ca O O Pr Pr Ca Pr Ca O O O O O Ca", "tags": "011100111010010010100100011001100000111000110001110100000111101111111011211212222112122221111221122112222122121211212221211211122221121111121211111111111111111111", "positions_angstrom": [[3.092, 1.121, 7.521], [0.883, 1.557, 15.14], [5.29, 5.95, 9.727], [5.826, 9.084, 10.69], [2.183, 6.984, 5.73], [3.866, 6.94, 7.771], [1.809, 2.268, 9.46], [1.534, 0.297, 14.273], [2.624, 9.684, 12.135], [9.058, 6.115, 8.439], [2.728, 9.278, 10.572], [5.565, 9.463, 7.363], [1.804, 0.98, 8.487], [10.469, 6.167, 10.442], [3.583, 2.873, 5.707], [0.832, 9.074, 6.368], [9.505, 1.313, 9.711], [8.568, 6.41, 6.929], [1.939, 10.222, 9.518], [7.041, 9.083, 7.924], [3.903, 4.361, 8.004], [1.723, 5.628, 14.03], [1.005, 6.893, 8.042], [4.42, 4.039, 6.49], [9.868, 6.897, 6.039], [6.002, 7.768, 11.582], [6.978, 1.344, 11.686], [9.535, 0.22, 5.36], [8.294, 2.97, 7.99], [4.095, 0.775, 13.739], [4.279, 9.121, 10.157], [8.001, 0.454, 5.893], [0.483, 0.132, 6.095], [3.167, 1.306, 5.916], [6.786, 10.088, 5.155], [8.024, 4.979, 6.306], [2.896, 10.148, 13.676], [7.726, 6.008, 10.773], [9.035, 5.532, 9.952], [7.524, 7.674, 7.171], [7.779, 2.079, 5.714], [0.487, 0.898, 7.542], [6.956, 8.973, 9.512], [0.98, 3.055, 14.448], [7.997, 10.326, 7.422], [5.934, 3.531, 6.697], [3.774, 6.914, 6.126], [8.518, 2.506, 9.512], [4.369, 2.179, 12.87], [1.743, 7.986, 10.488], [7.532, 3.424, 6.638], [5.427, 5.332, 12.272], [3.947, 5.738, 8.877], [5.308, 9.598, 5.766], [4.627, 8.132, 5.414], [0.841, 7.464, 6.518], [4.285, 0.281, 5.348], [7.096, 2.16, 10.267], [6.188, 10.407, 11.513], [0.899, 1.405, 11.854], [1.868, 2.434, 11.092], [4.343, 5.45, 5.662], [1.28, 6.682, 9.633], [6.121, 6.173, 11.153], [9.114, 3.917, 10.216], [3.034, 4.921, 16.57], [3.479, 2.188, 11.509], [2.618, 5.742, 9.825], [1.416, 3.879, 11.586], [1.712, 0.873, 5.284], [0.59, 4.662, 14.695], [5.957, 2.19, 12.617], [3.77, 3.124, 21.838], [6.608, 8.331, 18.311], [5.235, 4.916, 19.971], [8.971, 8.371, 23.793], [1.294, 8.426, 18.536], [10.268, 3.12, 23.421], [2.356, 8.372, 22.32], [5.02, 3.12, 23.422], [6.491, 10.12, 22.03], [6.519, 1.388, 18.17], [3.93, 3.383, 13.817], [9.02, 6.619, 21.835], [9.192, 10.208, 19.729], [8.97, 1.373, 23.792], [10.268, 6.619, 23.42], [10.269, 10.119, 23.422], [7.605, 1.37, 22.317], [1.638, 4.825, 18.08], [2.621, 8.346, 20.22], [4.094, 3.164, 19.768], [5.933, 1.388, 16.293], [9.02, 10.119, 21.835], [3.722, 8.373, 23.796], [6.652, 4.858, 18.373], [0.282, 3.329, 18.564], [3.721, 4.877, 23.797], [2.355, 4.873, 22.321], [4.044, 6.647, 19.676], [5.48, 6.625, 18.109], [0.912, 4.87, 23.843], [3.721, 1.373, 23.795], [8.971, 4.872, 23.794], [1.243, 6.622, 22.032], [1.776, 1.626, 16.477], [9.021, 3.12, 21.834], [6.164, 8.369, 23.841], [10.397, 1.332, 20.017], [6.493, 3.12, 22.032], [2.791, 2.993, 18.272], [5.019, 10.119, 23.422], [1.403, 1.408, 18.565], [7.821, 8.394, 20.078], [6.164, 1.37, 23.843], [6.85, 4.867, 16.376], [1.242, 3.12, 22.034], [1.242, 10.122, 22.033], [7.606, 4.87, 22.317], [7.852, 1.345, 20.189], [2.355, 1.372, 22.321], [9.201, 6.743, 19.761], [10.326, 8.49, 19.926], [7.605, 8.371, 22.318], [4.03, 10.051, 19.673], [0.623, 8.135, 16.578], [5.133, 1.312, 19.696], [3.77, 10.122, 21.837], [5.019, 6.62, 23.421], [6.491, 6.62, 22.03], [3.771, 6.623, 21.837], [8.157, 4.872, 20.078], [8.088, 6.633, 18.091], [0.913, 8.371, 23.845], [7.878, 3.0, 18.206], [2.64, 1.36, 20.215], [9.157, 2.971, 19.721], [5.374, 3.254, 18.117], [0.405, 5.135, 16.264], [0.913, 1.37, 23.845], [2.702, 6.936, 18.092], [6.164, 4.869, 23.843], [5.166, 8.359, 19.922], [2.56, 10.078, 18.292], [8.395, 6.075, 15.724], [3.48, 8.96, 14.596], [8.412, 1.126, 12.357], [7.23, 8.43, 16.184], [5.459, 9.876, 15.552], [7.921, 10.231, 18.107], [2.648, 4.907, 20.033], [9.342, 9.7, 16.205], [4.061, 2.96, 16.104], [10.005, 10.449, 11.196], [2.519, 7.019, 15.686], [9.876, 3.063, 12.463], [0.055, 10.264, 18.105], [9.625, 4.838, 14.022], [9.845, 1.174, 15.324], [0.347, 6.226, 18.868], [5.327, 9.879, 17.921], [3.174, 4.989, 12.356]]}, "structure_after_r2SCAN": {"cell_angstrom": [10.5, 10.5, 29.0], "elements": "O Si O Si O O O O O O Si O Si O O O O Si O Si O O O Si O O Si O O O O Si Si Si O O Si O Si O O O O O O O Si Si Si O Si O Si Si O Si O O O O Si O Si Si O O O O O O Si O O Hf O O Hf Hf Hf Hf O Hf O O Hf O Hf Hf Hf Hf O Hf O O O Hf O O Hf Hf O O O O O O O O O O O Hf Hf O O O O O Hf O Hf Hf O Hf Hf O O O Hf O O O O O O O Hf O O O O O O O Pr O O O Ca O O Pr Pr Ca Pr Ca O O O O O Ca", "tags": "011100111010010010100100011001100000111000110001110100000111101111111011211212222112122221111221122112222122121211212221211211122221121111121211111111111111111111", "positions_angstrom": [[3.092, 1.121, 7.521], [0.902, 1.542, 15.154], [5.308, 5.981, 9.694], [5.822, 9.088, 10.682], [2.183, 6.984, 5.73], [3.866, 6.94, 7.771], [1.829, 2.264, 9.467], [1.609, 0.343, 14.254], [2.653, 9.648, 12.146], [9.058, 6.115, 8.439], [2.731, 9.276, 10.57], [5.565, 9.463, 7.363], [1.804, 0.98, 8.487], [10.465, 6.176, 10.441], [3.583, 2.873, 5.707], [0.832, 9.074, 6.368], [9.514, 1.342, 9.7], [8.568, 6.41, 6.929], [1.945, 10.222, 9.517], [7.041, 9.083, 7.924], [3.903, 4.361, 8.004], [1.679, 5.628, 14.085], [1.005, 6.893, 8.042], [4.42, 4.039, 6.49], [9.868, 6.897, 6.039], [5.996, 7.783, 11.596], [6.963, 1.369, 11.656], [9.535, 0.22, 5.36], [8.294, 2.97, 7.99], [4.171, 0.703, 13.728], [4.28, 9.116, 10.141], [8.001, 0.454, 5.893], [0.483, 0.132, 6.095], [3.167, 1.306, 5.916], [6.786, 10.088, 5.155], [8.024, 4.979, 6.306], [2.936, 10.119, 13.682], [7.726, 6.049, 10.785], [9.025, 5.547, 9.956], [7.524, 7.674, 7.171], [7.779, 2.079, 5.714], [0.487, 0.898, 7.542], [6.955, 8.949, 9.508], [0.94, 3.063, 14.496], [7.997, 10.326, 7.422], [5.934, 3.531, 6.697], [3.774, 6.914, 6.126], [8.513, 2.522, 9.513], [4.376, 2.14, 12.901], [1.751, 7.984, 10.474], [7.532, 3.424, 6.638], [5.394, 5.325, 12.227], [3.947, 5.738, 8.877], [5.308, 9.598, 5.766], [4.627, 8.132, 5.414], [0.841, 7.464, 6.518], [4.285, 0.281, 5.348], [7.078, 2.174, 10.234], [6.188, 10.425, 11.476], [0.885, 1.406, 11.848], [1.869, 2.427, 11.1], [4.343, 5.45, 5.662], [1.284, 6.677, 9.633], [6.106, 6.19, 11.138], [9.087, 3.936, 10.23], [2.998, 4.908, 16.593], [3.468, 2.166, 11.549], [2.62, 5.737, 9.822], [1.423, 3.878, 11.592], [1.712, 0.873, 5.284], [0.547, 4.666, 14.76], [5.951, 2.212, 12.592], [3.81, 3.104, 21.893], [6.627, 8.292, 18.396], [5.252, 4.886, 20.026], [9.011, 8.351, 23.847], [1.311, 8.406, 18.603], [10.308, 3.1, 23.476], [2.396, 8.352, 22.375], [5.06, 3.1, 23.477], [6.531, 10.1, 22.085], [6.523, 1.366, 18.216], [3.924, 3.314, 13.88], [9.06, 6.599, 21.89], [9.215, 10.195, 19.787], [9.01, 1.353, 23.847], [10.307, 6.599, 23.475], [10.309, 10.099, 23.476], [7.645, 1.35, 22.372], [1.647, 4.808, 18.119], [2.648, 8.32, 20.267], [4.104, 3.136, 19.818], [5.906, 1.342, 16.353], [9.06, 10.099, 21.89], [3.762, 8.353, 23.851], [6.662, 4.822, 18.423], [0.294, 3.319, 18.618], [3.761, 4.857, 23.851], [2.395, 4.853, 22.376], [4.063, 6.621, 19.725], [5.506, 6.603, 18.187], [0.952, 4.85, 23.898], [3.761, 1.353, 23.85], [9.011, 4.852, 23.848], [1.282, 6.602, 22.086], [1.786, 1.623, 16.502], [9.061, 3.1, 21.889], [6.204, 8.349, 23.895], [10.422, 1.32, 20.07], [6.533, 3.1, 22.087], [2.803, 2.97, 18.312], [5.059, 10.099, 23.476], [1.418, 1.396, 18.618], [7.852, 8.362, 20.13], [6.203, 1.35, 23.898], [6.774, 4.828, 16.438], [1.282, 3.1, 22.088], [1.282, 10.102, 22.087], [7.646, 4.85, 22.372], [7.879, 1.326, 20.242], [2.394, 1.352, 22.376], [9.231, 6.716, 19.815], [10.347, 8.471, 19.984], [7.645, 8.351, 22.372], [4.053, 10.022, 19.728], [0.607, 8.131, 16.627], [5.153, 1.276, 19.747], [3.81, 10.102, 21.892], [5.058, 6.6, 23.476], [6.531, 6.6, 22.085], [3.811, 6.603, 21.891], [8.185, 4.845, 20.138], [8.117, 6.594, 18.143], [0.953, 8.351, 23.899], [7.896, 2.961, 18.255], [2.662, 1.356, 20.264], [9.173, 2.952, 19.772], [5.382, 3.216, 18.176], [0.358, 5.142, 16.325], [0.953, 1.35, 23.9], [2.733, 6.937, 18.119], [6.203, 4.849, 23.898], [5.198, 8.334, 19.993], [2.575, 10.07, 18.358], [8.36, 6.079, 15.782], [3.467, 8.922, 14.631], [8.404, 1.175, 12.317], [7.277, 8.371, 16.208], [5.466, 9.824, 15.626], [7.931, 10.202, 18.165], [2.672, 4.889, 20.071], [9.352, 9.682, 16.305], [4.054, 2.93, 16.177], [9.974, 10.476, 11.191], [2.459, 7.031, 15.733], [9.88, 3.088, 12.491], [0.076, 10.248, 18.177], [9.587, 4.855, 14.078], [9.874, 1.097, 15.291], [0.395, 6.23, 18.943], [5.34, 9.824, 17.977], [3.163, 4.946, 12.451]]}, "notes_on_the_results": {"known_limit": "Where our DFT code holds a lanthanide's 4f shell in the core, it uses pslibrary's PAW files with an added f projector. That projector was set by agreement with VASP, so a repeat in VASP isn't wholly independent. "}, "run_times": ["melt and quench of 2 cells with the learned potential PET-MAD, 64 runs (162 atoms): 2,072 to 5,404 s each on 4 vCPUs (AMD EPYC, Intel Xeon).", "r²SCAN relaxation in our DFT code, 126 runs (162 atoms): 146 to 1,388 s each on 16 vCPUs (AMD EPYC, Intel Xeon).", "HSE06 single point in our DFT code, 4 runs (162 atoms): 453 to 1,267 s each on 16 vCPUs (AMD EPYC, Intel Xeon)."]}